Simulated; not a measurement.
{"formula": "ZrTiInAl", "space_group": "P4mm", "property": "magnetic ground state among collinear orders", "method": {"name": "r²SCAN", "program": "our DFT code", "known_error": "On metals with no moment on V to Ni or in an f shell in our tests, it told rightly whether a magnet has a net moment or is an antiferromagnet in 4 of 7, gave moments to 7 of 18 that have no magnetic order, and made weak magnets' moments several times too large. Its competing phases and elements may have used any of our builds. Put on one zero, their energies agreed within 0.13 meV per atom in nine of ten, but about one magnetic run in fifty ended in another state."}, "notes": ["The moments are spins alone, and a site's is that within a sphere whose radius is about 0.4 of its atom's shortest bond."], "caution": "Some of these results are doubtful; see the notes after them.", "values": {"magnetic_order": "antiferromagnetic", "kind_of_order_is_decided_in_this_method": false, "net_moment_μB_per_formula_unit": 0.0, "site_moments_μB": {"Ti": [0.27, -0.27]}, "list_of_orders": [{"order": "parallel spins", "energy_meV_per_magnetic_atom": -6.4}, {"order": "no moments", "energy_meV_per_magnetic_atom": 0}, {"order": "spins opposed in none of the Ti–Ti pairs at 2.99 Å and all at 8.52 Å (0.4 μB on Ti)", "energy_meV_per_magnetic_atom": 4.0}, {"order": "parallel spins (0.4 μB on Ti)", "energy_meV_per_magnetic_atom": 5.5}]}, "structure": {"cell": {"a": 2.99, "c": 8.518}, "sites": [["Zr", "1a", 0, 0, 0], ["Ti", "1a", 0, 0, 0.4616], ["In", "1b", 0.5, 0.5, 0.7184], ["Al", "1b", 0.5, 0.5, 0.2439]], "relaxed_in": "r²SCAN", "starting_structure": "a calculated one from the Alexandria database"}, "ground_state": {"method": "r²SCAN", "program": "our DFT code", "energy_above_hull_meV_per_atom": 46}, "repeats": [{"of": "relaxation and ground state", "report": ["VASP relaxed ZrTiInAl again in r²SCAN, from our DFT code's structure and magnetic order, with VASP's own PAW files and energies of the elements. Our DFT code's values are in brackets.", "It has space group P4mm, with a = 2.991 Å (2.990 Å), c = 8.524 Å (8.518 Å), and no atom shifted by more than 0.004 Å within the cell.", "Formation energy: −0.393 eV per atom (−0.393).", "Volume: 19.06 Å³ per atom (19.03).", "Gap: 0.00 eV (0.00).", "Largest site moment: 0.30 μB (0.27).", "The repeat ended in the magnetic order that it was started in.", "The repeat started only from the ground state's magnetic order, so it doesn't test which order is lowest."], "run_times": {"this_calculation": ["The learned potential PET-OMat, finite-difference Hessian to precondition DFT's relaxation (8 atoms): 9 s on 4 vCPUs (Intel Xeon).", "VASP, r²SCAN relaxation (8 atoms, 1,600 k-points, spin-polarised, 2 steps): 55 min on 32 vCPUs (AMD EPYC).", "VASP, r²SCAN single point with band energies (8 atoms, 1,600 k-points, bands at 88 k-points, spin-polarised): 25 min on 16 vCPUs (AMD EPYC).", "Together these used 36 vCPU-hours."]}}], "notes_on_the_results": {"notes": ["By their coarse meshes of k-points, the list's energies can be several meV off.", "The magnetic order is undecided, since the lowest states are too close to rank with confidence. One of them has a net moment of 0.3 μB per formula unit, and the values are for another. Spins are opposed in all of the Ti–Ti pairs at 2.99 Å and in none at 4.23 Å. The spins form alternating (111) layers, 2.1 Å apart. Only some starts reach its moments, and DFT often gives such a metal moments that the real one lacks, so this one's may not be real.", "This is the lowest state found from nine collinear starts. The list's distances and energies, per Ti, are from rougher runs with fewer k-points, on the structure relaxed from parallel spins. The order that ends lowest has all at 2.99 Å and all at 8.52 Å opposed. With the full k-points, and relaxed only where that promised a gain, this state lies 1.0 meV per Ti below parallel spins. Relaxing this order promised next to no gain, so its structure is the one to which the parallel start relaxed."]}}